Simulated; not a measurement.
{"formula": "Cs2MgVF6", "space_group": "Fm-3m", "property": "effective masses", "method": {"name": "r²SCAN+U without spin–orbit coupling or phonons, as the bare bands' conductivity masses, averaged over each edge's carriers at 300 K", "program": "The DFT code and BoltzTraP2 26.3.1"}, "notes": ["The distance to the next band is the least at one k-point, among the states within 0.1 eV of the edge.", "A density-of-states mass is that of one band with both spins which would hold as many carriers.", "The moments are held in their order, which a real crystal may have lost at 300 K. Another order, even of nearly the same energy, can halve or double a heavy mass.", "These masses can depend strongly on the U, and with the same U two codes differed by a quarter in one of our tests. Real carriers in such a crystal may hop as small polarons, which are left out.", "The remaining notes are on the crystal's structure and ground state.", "In our tests on five chlorides and bromides, the gap in r²SCAN with a U was up to 1.5 eV too narrow. We have tested no fluoride, whose gap may be several eV too narrow.", "r²SCAN+U can choose the wrong magnetic order, or give one to a crystal that really has none."], "caution": "Some of these results are doubtful; see the notes after them.", "structure": {"cell": {"a": 8.464}, "sites": [["Cs", "8c", 0.25, 0.25, 0.25], ["Mg", "4a", 0, 0, 0], ["V", "4b", 0.5, 0.5, 0.5], ["F", "24e", 0.2445, 0, 0]], "relaxed_in": "r²SCAN+U (U = 1 eV on V)", "starting_structure": "a calculated one from the Alexandria database"}, "values": {"electron_mass_mₑ": 2.8, "electron_density_of_states_mass_mₑ": 3.3, "effective_density_of_conduction_states_at_300_K_per_cm3": 1.5e+20, "conduction_bottom_at": "X", "distance_to_the_next_conduction_band_of_its_spin_eV": 0.27, "distance_to_the_conduction_bottom_of_the_other_spin_eV": 0.78, "hole_mass_mₑ": 21, "hole_density_of_states_mass_mₑ": 27, "effective_density_of_valence_states_at_300_K_per_cm3": 3.6e+21, "valence_top_at": "X", "distance_to_the_next_valence_band_of_its_spin_eV": 0.0, "distance_to_the_valence_top_of_the_other_spin_eV": "over 3"}, "ground_state": {"method": "r²SCAN+U", "program": "dft", "energy_above_hull_meV_per_atom": 26, "magnetic_order": "ferromagnetic", "kind_of_order_is_decided_in_this_method": false}, "notes_on_the_results": {"notes": ["Holes, whose edge lies at X: 21.4 mₑ in all directions. Their density-of-states mass, that of one band with both spins which would hold as many carriers as all their valleys do, is 27.4 mₑ. Two bands of one spin meet at the edge, to within 5 meV. The other spin's edge lies about 4.00 eV lower.", "The remaining notes are on the crystal's structure and ground state.", "Another structure of this formula, one built by analogy with a form of Cs₂NaVF₆, in space group R-3m, lies 21 meV per atom below the crystal.", "The magnetic order is undecided, since the lowest states are too close to rank with confidence.", "The gap depends on the order: in r²SCAN+U and on the same k-points, another state, with opposed spins and no net moment, has a gap that is 0.08 eV wider."], "on_the_method": {"known_error": "We have no test on magnets or on bands as narrow as its holes', whose masses depend strongly on the functional and the U, and whose real carriers often hop as small polarons."}}, "run_times": {"this_property": ["r²SCAN+U single point with band energies, 2 runs (10 atoms, 432 k-points, spin-polarised): 21 s (bands at 20 k-points) and 22 s (bands at 1 k-point) on 4 vCPUs (Intel Xeon).", "r²SCAN+U single point with band energies, 3 runs (10 atoms, 432 k-points, spin-polarised): from 13 s (bands at 94 k-points) to 20 s (bands at 320 k-points) on 16 vCPUs (Intel Xeon), summing to 49 s.", "BoltzTraP2, band interpolation and Boltzmann transport (10 atoms, 6 bands, 90 irreducible k-points): 5 s on 4 vCPUs (AMD EPYC).", "Together these used 16 vCPU-minutes."]}}